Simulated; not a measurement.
{"formula": "La12Co6Si", "space_group": "Im-3", "property": "magnetocrystalline anisotropy and orbital moments", "method": {"name": "r²SCAN with spin–orbit coupling, in the projected form, by second variation, summed by tetrahedra", "program": "dft", "known_error": "On 20 ferromagnetic metals in our tests, given their measured structures and orders, it had the measured easy direction for 16 and the anisotropy constant within a factor of two for 10, but another order can reverse its sign. r²SCAN has no unique form for spins that can tilt. On 60 random magnets with small cells, in the DFT code but with smearing, older PAW data and coarser k-meshes, the spin–orbit part in its multicollinear form, which we trust less, differed from the projected form's by a median of 21%, and had the other sign for 6. In the projected form, second variation came within 10% of self-consistent runs for 56 of the 58 of those that had both."}, "notes": ["In the calculated order, spins are parallel out to 2.27 Å, and opposed in 2/3 of the Co–Co pairs at 4.09 Å. The real crystal's pattern can be another.", "The anisotropy is for 0 K, and includes the dipolar energy. We haven't tested the orbital moments against measurements.", "The remaining notes are on the crystal's structure and ground state.", "r²SCAN puts the magnetic metals Cr, Fe and Co too low in energy beside many of their compounds, so one that has been made can seem unstable, most of all where that element is among its competing phases.", "r²SCAN can give a metal moments that are too large, or that the real one lacks, and can choose the wrong order."], "caution": "The crystal's structure or ground state is in some doubt; see the notes after the results.", "values": {"anisotropy_constant_MJ_per_m3": 0.056, "anisotropy_energy_meV_per_magnetic_atom": 0.03, "easy_axis": "b", "hard_axis": "c", "direction_is_clear_of_the_k_point_error": true, "orbital_moments_μB": {"spins along b": {"La": -0.005, "Co": 0.043}, "spins along a": {"La": -0.003, "Co": 0.047}}}, "structure": {"cell": {"a": 10.118}, "sites": [["La", "24g", 0, 0.1895, 0.3068], ["Co", "12e", 0.112, 0, 0.5], ["Si", "2a", 0, 0, 0]], "relaxed_in": "r²SCAN", "starting_structure": "a calculated one from the Alexandria database"}, "ground_state": {"method": "r²SCAN", "program": "dft", "energy_above_hull_meV_per_atom": 98, "magnetic_order": "ferrimagnetic", "kind_of_order_is_decided_in_this_method": false}, "notes_on_the_results": {"notes": ["Spin–orbit coupling is added to the collinear state by second variation. In r²SCAN the spin moments within atomic spheres are La 0.00 and −0.08; Co 0.93, 0.89 and −0.99 μB.", "The easiest direction is b. Spins along a cost 0.0303 meV per magnetic atom more, and along c, the hardest, 0.0336. The barrier between the first two is K = 0.056 MJ/m³, to within about 0.005 from the k-points and how they are summed. The order has less symmetry than the crystal, and these directions are for one of its domains.", "In meV per magnetic atom, the energy along a less that along b is made of +0.0356 from spin–orbit coupling in second variation with smearing, −0.0051 from removing the smearing and −0.0002 from the dipolar fields between the atoms (without a sample's shape). Half the change in each element's spin–orbit energy is La +0.0346, Co +0.0027, Si +0.0000. That splits what two elements cause together equally between them, and would add up to the first part if second order were exact.", "Orbital moments are means over a site's atoms, projected on orthogonalised (Löwdin) atomic orbitals, in second variation, and positive where parallel to the atom's spin.", "The dipolar part is summed over the spin density of the run without spin–orbit coupling. It leaves out each atom's field on itself, taking an atom to be all the points that lie nearest to it. With touching spheres as the atoms, it would be −0.0005 meV per magnetic atom, in place of −0.0002.", "In its projected form, r²SCAN sees the spin density only along the direction that is being tested, so a tilt of the spins away from that direction has no exchange field.", "The finest k-mesh has 768 points. The directions' energies are summed on it by tetrahedra, which have no smearing but converge more slowly with the k-mesh. The density, the spin and orbital moments and the elements' shares have a Gaussian smearing of 0.1 eV. The PAW data and the cutoff, of 561 eV, are the defaults of the DFT code.", "The remaining notes are on the crystal's structure and ground state.", "The magnetic order is undecided, since the lowest states are too close to rank with confidence.", "A non-collinear magnetic order, of which none was calculated, is likely to be lower.", "In its magnetic order, a distortion strains the crystal by up to 0.3% and shifts atoms by up to 0.02 Å, which is averaged out in the structure that is given."]}, "run_times": {"this_property": ["r²SCAN single point (19 atoms, 96 k-points, spin-polarised): 57 s on 8 vCPUs (Intel Xeon).", "NumPy and SciPy, dipolar sum over the spin density: 18 s on 8 vCPUs (Intel Xeon).", "r²SCAN single point with force-theorem magnetic anisotropy, continued from the converged state, 2 runs (19 atoms, 96 k-points, spin-polarised): 2.5 min and 8.7 min (768-point k-mesh for the non-self-consistent bands) on 8 vCPUs (Intel Xeon).", "Together these used 99 vCPU-minutes."]}}